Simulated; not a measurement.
{"material": "amorphous In₃₀Si₂₈Ga₂₂Zn₂₀ oxide", "family": "amorphous oxide semiconductors", "design": {"base": "Zn", "second": "Ga", "second_percent": 22, "third": "Si", "third_percent": 28, "fourth": "In", "fourth_percent": 30}, "nominal_atomic_percent": {"Ga": 8.66, "In": 11.81, "O": 60.63, "Si": 11.02, "Zn": 7.87}, "method": "One cell of this glass, which learned potentials quenched from the melt and DFT then relaxed. One cell's values scatter about the glass's. Springs kept the hot anions from pairing. So fast a quench leaves more disorder than a real glass has, and the composition may really crystallise or unmix. VASP then calculated the cells in r²SCAN+rVV10 at one k-point, without spin. A cell counts as relaxed if no force is over 0.15 eV/Å. A learned potential proposes how the ions follow a strain or a field, and directions in which it slides are pinned. That can leave one cell's modulus a fifth too high. The moduli are Voigt's averages, an upper bound. Neighbours are counted within 1.32 times the cation's usual distance to its three nearest anions, and their means are over the cations. The mean bond length averages each kind of bond's median. The formation energy is from the elements' crystals and molecules, whose runs had their own cutoff and k-meshes, with no correction. The electrons' responses are plain r²SCAN's. The spectrum is of independent electrons on a finer mesh, with the empty bands raised by HSE06's shift. Tauc's line is fitted where α is 30,000 to 200,000 per cm, and no gap is given where it ends well below the cells' lowest transitions. The index is at 633 nm, from ε∞ in a finite field, with that spectrum's dispersion.", "check_against_measurements": {"summary": "Against measurements on dense films and bulk glasses of oxides and oxynitrides, this method's mean error, and its root-mean-square error in a change, were: density 1% low and 5% (45 cases); Young's modulus 18% low and 21% (29 cases); index 1% high and 3% (34 cases); dielectric constant κ 3% low and 37% (76 cases); Tauc gap 13% low and 23% (31 cases, and 1 with no value). Over amorphous materials of all sorts, they were 1% high and 2% for 50 bond lengths, and 1% high and 13% for 53 coordination numbers. No formation energy or thermal conductivity was compared.", "properties": {"density": {"bar": "met", "least_change_taken_as_resolved": "12%"}, "Young's modulus": {"bar": "missed, with an error in a change of 21% (23% among films), against a bar of 11% and 64% for predicting no change", "least_change_taken_as_resolved": "26%"}, "refractive index": {"bar": "missed, with an error in a change of 4.1% among films, against a bar of 3.5% and 19% for predicting no change", "least_change_taken_as_resolved": "7%"}, "dielectric constant κ": {"bar": "missed, with an error in a change of 37% (45% among films), against a bar of 15% and 90% for predicting no change", "least_change_taken_as_resolved": "57%"}, "mean bond length": {"bar": "missed, with an error in a change of 2.7% among films, against a bar of 2% and 22% for predicting no change", "least_change_taken_as_resolved": "4%"}, "mean coordination number": {"bar": "missed, with an error in a change of 13% (15% among films), against a bar of 10% and 69% for predicting no change", "least_change_taken_as_resolved": "17%"}}}, "atoms_in_the_cell": {"Ga": 8, "In": 12, "O": 60, "Si": 11, "Zn": 8}, "density_g_per_cm3": 5.011, "youngs_modulus_gpa": 96.787, "mean_coordination": 4.744, "mean_bond_length_angstrom": 1.948, "formation_energy_ev_per_atom": -2.167, "static_dielectric_constant": 10.87, "refractive_index": 1.848, "bulk_modulus_gpa": 78.87, "shear_modulus_gpa": 37.356, "electronic_dielectric_constant": 3.315, "hse06_gap_between_levels_at_gamma_ev": 2.914, "failures": [], "structure_from_the_learned_potential": {"cubic_cell_side_angstrom": 10.775, "positions_angstrom": {"Ga": [[6.384, 0.345, 3.33], [7.402, 8.225, 1.644], [10.38, 3.823, 0.696], [1.418, 10.665, 2.888], [4.126, 7.627, 6.711], [3.851, 1.987, 2.011], [5.684, 2.454, 9.908], [5.651, 8.029, 4.458]], "In": [[2.664, 10.623, 7.392], [5.236, 4.379, 4.066], [1.151, 8.377, 8.565], [7.027, 5.96, 7.261], [2.274, 7.402, 3.904], [9.351, 7.137, 3.33], [1.726, 3.579, 3.948], [1.149, 7.112, 0.88], [2.594, 3.97, 0.208], [7.92, 0.104, 9.402], [0.55, 0.564, 10.671], [4.029, 3.647, 7.096]], "O": [[3.033, 3.688, 2.339], [1.448, 9.919, 1.225], [1.151, 9.438, 4.249], [4.929, 6.455, 3.619], [8.427, 6.665, 1.371], [2.185, 1.853, 7.39], [7.36, 7.946, 3.628], [8.061, 0.794, 2.851], [3.289, 5.944, 6.828], [5.236, 2.133, 8.1], [1.726, 10.401, 9.302], [3.761, 8.344, 4.997], [6.297, 0.892, 10.708], [2.513, 1.278, 3.403], [8.721, 3.777, 1.634], [1.424, 4.166, 7.169], [0.865, 9.523, 6.781], [0.894, 2.535, 0.259], [0.859, 5.15, 0.19], [6.179, 9.911, 4.684], [9.354, 9.547, 8.667], [9.616, 10.556, 5.329], [2.307, 7.725, 10.155], [4.797, 9.529, 10.275], [6.265, 4.24, 10.083], [4.129, 5.614, 0.302], [8.677, 2.898, 4.3], [9.566, 4.176, 9.685], [6.282, 9.875, 1.798], [9.783, 8.087, 5.235], [0.534, 7.154, 2.771], [6.487, 10.521, 7.936], [5.937, 7.455, 6.274], [3.113, 6.882, 2.064], [9.288, 0.448, 0.376], [0.704, 6.548, 7.555], [4.366, 0.452, 6.356], [7.611, 8.639, 10.325], [9.076, 9.204, 2.102], [4.135, 2.554, 0.211], [3.79, 4.339, 9.003], [1.498, 5.664, 4.986], [10.29, 2.411, 7.815], [6.669, 1.561, 5.896], [5.738, 7.313, 1.155], [10.528, 0.706, 2.679], [10.317, 7.581, 10.001], [8.49, 6.9, 8.414], [5.263, 1.841, 3.31], [3.271, 8.703, 7.853], [0.016, 3.894, 2.82], [4.002, 0.226, 1.394], [8.374, 4.216, 7.342], [3.613, 3.36, 5.086], [5.623, 4.774, 2.067], [0.569, 2.448, 5.349], [7.945, 2.149, 9.022], [5.535, 6.406, 8.843], [5.948, 4.466, 6.08], [8.664, 5.32, 3.952]], "Si": [[5.34, 10.53, 0.64], [9.2, 4.002, 3.238], [4.68, 6.263, 1.878], [9.178, 0.03, 1.979], [8.889, 8.166, 9.376], [5.81, 0.897, 7.071], [1.692, 5.669, 6.609], [0.863, 2.649, 6.93], [8.999, 3.217, 8.487], [4.96, 5.18, 9.755], [10.751, 9.379, 5.428]], "Zn": [[5.741, 7.934, 9.985], [8.056, 9.403, 4.952], [7.558, 3.204, 5.853], [9.832, 1.427, 4.448], [2.913, 9.463, 10.727], [7.333, 5.11, 1.16], [10.276, 5.822, 8.989], [3.949, 1.355, 4.751]]}}, "structure_relaxed_by_dft": {"cubic_cell_side_angstrom": 10.729, "positions_angstrom": {"Ga": [[6.362, 0.375, 3.353], [7.372, 8.188, 1.631], [10.334, 3.803, 0.727], [1.428, 10.608, 2.866], [4.132, 7.577, 6.716], [3.836, 2.018, 1.985], [5.721, 2.451, 9.845], [5.612, 7.994, 4.432]], "In": [[2.67, 10.582, 7.362], [5.235, 4.327, 4.028], [1.145, 8.358, 8.537], [7.031, 5.939, 7.226], [2.263, 7.356, 3.902], [9.302, 7.099, 3.32], [1.703, 3.587, 3.925], [1.143, 7.13, 0.89], [2.573, 3.957, 0.166], [7.885, 0.087, 9.367], [0.554, 0.556, 10.621], [4.028, 3.631, 7.046]], "O": [[2.994, 3.71, 2.302], [1.435, 9.824, 1.21], [1.14, 9.384, 4.225], [4.909, 6.409, 3.599], [8.405, 6.623, 1.345], [2.189, 1.855, 7.363], [7.327, 7.915, 3.607], [8.033, 0.802, 2.835], [3.266, 5.903, 6.803], [5.231, 2.118, 8.041], [1.736, 10.369, 9.265], [3.739, 8.299, 4.996], [6.296, 0.898, 10.699], [2.493, 1.292, 3.379], [8.64, 3.733, 1.624], [1.362, 4.154, 7.179], [0.878, 9.491, 6.752], [0.904, 2.521, 0.273], [0.835, 5.155, 0.159], [6.136, 9.867, 4.683], [9.339, 9.501, 8.622], [9.563, 10.507, 5.32], [2.311, 7.67, 10.096], [4.791, 9.519, 10.225], [6.255, 4.267, 10.016], [4.098, 5.597, 0.29], [8.63, 2.875, 4.288], [9.508, 4.137, 9.676], [6.241, 9.83, 1.827], [9.736, 8.034, 5.234], [0.528, 7.068, 2.78], [6.467, 10.45, 7.892], [5.943, 7.419, 6.242], [3.108, 6.892, 2.051], [9.25, 0.455, 0.357], [0.691, 6.537, 7.546], [4.35, 0.448, 6.307], [7.584, 8.633, 10.284], [9.055, 9.163, 2.082], [4.138, 2.551, 0.179], [3.762, 4.321, 8.947], [1.469, 5.625, 4.978], [10.233, 2.361, 7.811], [6.667, 1.525, 5.835], [5.72, 7.279, 1.127], [10.499, 0.711, 2.648], [10.291, 7.571, 9.996], [8.461, 6.844, 8.421], [5.25, 1.893, 3.294], [3.283, 8.676, 7.842], [10.715, 3.896, 2.799], [3.974, 0.233, 1.412], [8.351, 4.196, 7.312], [3.584, 3.358, 5.048], [5.6, 4.743, 2.038], [0.557, 2.44, 5.332], [7.861, 2.146, 8.99], [5.484, 6.409, 8.768], [5.927, 4.445, 6.044], [8.569, 5.298, 3.939]], "Si": [[5.321, 10.5, 0.661], [9.115, 3.983, 3.218], [4.657, 6.232, 1.859], [9.142, 0.036, 1.961], [8.866, 8.124, 9.348], [5.798, 0.873, 7.017], [1.663, 5.641, 6.603], [0.845, 2.63, 6.918], [8.95, 3.198, 8.466], [4.924, 5.183, 9.691], [10.703, 9.331, 5.414]], "Zn": [[5.722, 7.921, 9.919], [8.009, 9.348, 4.956], [7.533, 3.188, 5.84], [9.794, 1.413, 4.424], [2.923, 9.406, 10.678], [7.292, 5.082, 1.078], [10.332, 5.767, 9.058], [3.909, 1.354, 4.718]]}}, "run_times": ["melt and quench on the learned potential PET-MAD-S 1.6 (with VASP's single points, to correct its pressure), 6 runs (97 to 104 atoms): 2,136 to 4,753 s each on 16 vCPUs (AMD EPYC, Intel Xeon).", "r²SCAN+rVV10 relaxation in VASP, 6 runs (97 to 104 atoms): 894 to 3,246 s each on 16 vCPUs (AMD EPYC, Intel Xeon).", "r²SCAN response to a field in VASP, 4 runs (97 to 99 atoms): 988 to 3,416 s each on 16 vCPUs (AMD EPYC, Intel Xeon).", "r²SCAN+rVV10 force constants in VASP, 4 runs (97 to 99 atoms): 1,271 to 2,488 s each on 16 vCPUs (AMD EPYC, Intel Xeon).", "r²SCAN+rVV10 elastic constants in VASP, 6 runs (97 to 104 atoms): 2,048 to 3,953 s each on 16 vCPUs (AMD EPYC, Intel Xeon).", "HSE06 levels in VASP, 4 runs (97 to 99 atoms): 315 to 805 s each on 16 vCPUs (AMD EPYC, Intel Xeon).", "r²SCAN optical spectrum in VASP, 4 runs (97 to 99 atoms): 1,368 to 2,299 s each on 16 vCPUs (AMD EPYC, Intel Xeon)."]}